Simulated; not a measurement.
{"material": "amorphous SrO on InAlAs₂", "family": "amorphous insulators on silicon, germanium and other cubic channels", "design": {"channel": "InAlAs2", "host": "Sr", "guest": null, "share": 0.4, "nitrogen": 0}, "what": "one periodic stack of amorphous SrO and InAlAs₂(001), with two interfaces", "formula": "Al24In24Sr69As40O81", "method": "A stack is periodic, with two abrupt interfaces on InAlAs₂(001), and has no native oxide, interlayer, hydrogen or fixed charge. Both of the channel's faces end in Al and In. The insulator has just enough extra anions to take the electrons of the faces' cut bonds. The channel is an unstrained, ordered cell of eight atoms, and not a random alloy. The insulator was melted and quenched between the faces by the learned potential PET-MAD, with every mass set to 25 u, under restraints that keep the channel whole, its back bonds free of anions, the anions apart and the film unpolarised. Then r²SCAN relaxed it for up to about eight steps at one k-point, with the channel's inner planes held, and lined up the two sides by the potentials at their atoms. The insulator's edges are medians over 6 cells of the glass alone, which PET-MAD quenched and r²SCAN relaxed. They are from PBE0 with 1/ε∞ of exact exchange, in one snapshot of PET-MAD's zero-point and 300 K vibrations. The channel's edges are HSE06's at r²SCAN's lattice, with the valence edge raised as spin–orbit coupling raises r²SCAN's. The code is our DFT code, but for the channel's lattice and spin–orbit shift and the glass's ε∞, which are VASP's.", "check_against_measurements": {"summary": "This method failed its check, against internal photoemission from one group on 12 channels and photoemission from seven groups on silicon. Between channels, a change in the insulator's conduction edge over the channel's valence edge was 0.68 eV off (root mean square), where 0.5 was allowed and predicting no change gives 0.70. A change of insulator was 0.69 eV off for electrons, against 0.64, and 0.87 for holes, against 0.92. Without silica, both were about twice as far off as predicting no change. Against internal photoemission, the conduction edges of insulators other than silica lay 0.5 eV too low on silicon, on average, and 0.5 eV too high on germanium. Barriers for holes were 0.7 eV too high on average, and Al₂O₃'s and HfO₂'s on silicon 0.9 to 2.3 eV too high. Nine of the alloy channels weren't compared, SiGe among them. The channel's gap, which the barrier for electrons subtracts, is unchecked, as are the density, the permittivity and the bonds.", "properties": {}}, "caveats": ["The potential feels no long-range field, and it sets where the ions near the interface end up, and so the interface's dipole. Melting eight pairs again in r²SCAN moved their mean barriers by up to 0.7 eV, and the standard errors leave that out.", "A stack has a gap if r²SCAN gives it over 0.3 eV at its one k-point. The others are averaged in, and the mean is unsound if they are the majority.", "By our own rule, a cell is partly crystallised if its cations' strongest Bragg peak is over half a perfect crystal's. Glassy ones have 0.15 to 0.4 of it, and some lie between.", "The hybrid's gaps of these glasses can miss those of real films by about 2 eV either way. Silica's is 9.9 eV against a measured 8.9 (Afanas'ev and Stesmans, 2000)."], "this_stack": {"electron_barrier_ev": 1.153, "hole_barrier_ev": 1.611, "r2scan_gap_at_one_k_point_ev": 1.933}, "mean_of_all_stacks": {"electron_barrier_ev": 1.174, "hole_barrier_ev": 1.589, "percent_with_a_gap": 100.0}, "partly_crystallised": false, "strongest_bragg_peak_of_the_cations": 0.2, "mean_atom_of_the_channel_faces": {"bonds_to_insulator_anions": 2.0, "bonds_to_insulator_cations": 0.0, "bonds_along_the_face": 0.0, "share_with_under_four_bonds": 0.0}, "largest_force_left_ev_angstrom": 0.19, "quench_ps": 13.8, "structure_from_learned_potential": {"lattice_angstrom": [[11.771, 0.0, 0.0], [0.0, 11.771, 0.0], [0.0, 0.0, 37.83]], "sites_fractional": [["Al", 0.9913, 0.9963, 0.3906], ["In", 0.2688, 0.2793, 0.3931], ["Al", 0.0032, 0.4856, 0.3957], ["In", 0.2783, 0.7659, 0.3839], ["Al", 0.4977, 0.9893, 0.3844], ["In", 0.7845, 0.2822, 0.388], ["Al", 0.4824, 0.4974, 0.3943], ["In", 0.7742, 0.7874, 0.3834], ["As", 0.1177, 0.3761, 0.3527], ["As", 0.3852, 0.1347, 0.3512], ["As", 0.1163, 0.8774, 0.3505], ["As", 0.3957, 0.6224, 0.3491], ["As", 0.6159, 0.3816, 0.3538], ["As", 0.8969, 0.1349, 0.3508], ["As", 0.6224, 0.882, 0.3452], ["As", 0.8967, 0.6271, 0.3535], ["Al", 0.0073, 0.2548, 0.3108], ["In", 0.2525, 0.0061, 0.3114], ["Al", 0.0034, 0.7512, 0.3113], ["In", 0.2507, 0.5011, 0.3116], ["Al", 0.5044, 0.2545, 0.312], ["In", 0.7604, 0.0124, 0.31], ["Al", 0.5047, 0.7517, 0.3099], ["In", 0.7529, 0.506, 0.3128], ["As", 0.1142, 0.125, 0.2723], ["As", 0.3858, 0.375, 0.2723], ["As", 0.1142, 0.625, 0.2723], ["As", 0.3858, 0.875, 0.2723], ["As", 0.6142, 0.125, 0.2723], ["As", 0.8858, 0.375, 0.2723], ["As", 0.6142, 0.625, 0.2723], ["As", 0.8858, 0.875, 0.2723], ["Al", 0.0, 0.0, 0.2334], ["In", 0.25, 0.25, 0.2334], ["Al", 0.0, 0.5, 0.2334], ["In", 0.25, 0.75, 0.2334], ["Al", 0.5, 0.0, 0.2334], ["In", 0.75, 0.25, 0.2334], ["Al", 0.5, 0.5, 0.2334], ["In", 0.75, 0.75, 0.2334], ["As", 0.1142, 0.375, 0.1945], ["As", 0.3858, 0.125, 0.1945], ["As", 0.1142, 0.875, 0.1945], ["As", 0.3858, 0.625, 0.1945], ["As", 0.6142, 0.375, 0.1945], ["As", 0.8858, 0.125, 0.1945], ["As", 0.6142, 0.875, 0.1945], ["As", 0.8858, 0.625, 0.1945], ["Al", 0.0, 0.25, 0.1556], ["In", 0.25, 0.0, 0.1556], ["Al", 0.0, 0.75, 0.1556], ["In", 0.25, 0.5, 0.1556], ["Al", 0.5, 0.25, 0.1556], ["In", 0.75, 0.0, 0.1556], ["Al", 0.5, 0.75, 0.1556], ["In", 0.75, 0.5, 0.1556], ["As", 0.1142, 0.125, 0.1167], ["As", 0.3858, 0.375, 0.1167], ["As", 0.1142, 0.625, 0.1167], ["As", 0.3858, 0.875, 0.1167], ["As", 0.6142, 0.125, 0.1167], ["As", 0.8858, 0.375, 0.1167], ["As", 0.6142, 0.625, 0.1167], ["As", 0.8858, 0.875, 0.1167], ["Al", 0.0029, 0.9972, 0.078], ["In", 0.2505, 0.251, 0.0757], ["Al", 0.0013, 0.4994, 0.0772], ["In", 0.2526, 0.7481, 0.0783], ["Al", 0.5037, 0.9999, 0.0778], ["In", 0.751, 0.2488, 0.0772], ["Al", 0.4943, 0.5034, 0.0778], ["In", 0.7492, 0.7518, 0.0765], ["As", 0.1186, 0.3849, 0.0344], ["As", 0.3981, 0.1276, 0.0389], ["As", 0.1196, 0.8742, 0.0388], ["As", 0.3897, 0.633, 0.0365], ["As", 0.6013, 0.3721, 0.0398], ["As", 0.8924, 0.1211, 0.0385], ["As", 0.617, 0.88, 0.0351], ["As", 0.8854, 0.6235, 0.0379], ["Al", 0.9763, 0.2693, 0.9997], ["In", 0.2824, 0.9788, 0.0042], ["Al", 0.017, 0.7398, 0.9995], ["In", 0.2329, 0.5455, 0.9959], ["Al", 0.5201, 0.2369, 0.9952], ["In", 0.7351, 0.0276, 0.9979], ["Al", 0.4842, 0.774, 0.995], ["In", 0.7506, 0.4787, 0.0046], ["Sr", 0.0418, 0.8326, 0.5968], ["Sr", 0.6123, 0.7817, 0.7772], ["Sr", 0.5219, 0.5368, 0.6209], ["Sr", 0.6326, 0.7553, 0.6908], ["O", 0.5811, 0.399, 0.6611], ["Sr", 0.7849, 0.7808, 0.4971], ["Sr", 0.9439, 0.1355, 0.5514], ["Sr", 0.3253, 0.2502, 0.8373], ["Sr", 0.1303, 0.9193, 0.5084], ["Sr", 0.6774, 0.0261, 0.5391], ["Sr", 0.7435, 0.1433, 0.8224], ["O", 0.5412, 0.1802, 0.8232], ["O", 0.3133, 0.9816, 0.4892], ["O", 0.7489, 0.5264, 0.9517], ["O", 0.2238, 0.189, 0.6478], ["Sr", 0.7331, 0.0224, 0.4459], ["O", 0.5468, 0.5604, 0.4301], ["Sr", 0.5181, 0.2509, 0.4386], ["Sr", 0.2782, 0.0674, 0.5928], ["O", 0.8312, 0.0999, 0.4983], ["Sr", 0.1144, 0.1009, 0.7778], ["Sr", 0.015, 0.243, 0.6461], ["O", 0.1232, 0.1407, 0.5184], ["O", 0.2885, 0.4969, 0.9469], ["O", 0.7423, 0.1804, 0.5842], ["O", 0.7231, 0.2387, 0.4367], ["Sr", 0.2728, 0.0003, 0.4306], ["Sr", 0.4581, 0.1401, 0.7673], ["O", 0.1021, 0.3861, 0.6074], ["Sr", 0.2215, 0.52, 0.885], ["Sr", 0.2035, 0.9466, 0.8579], ["Sr", 0.4969, 0.9779, 0.8315], ["Sr", 0.3831, 0.6232, 0.7404], ["Sr", 0.0263, 0.7587, 0.4329], ["Sr", 0.239, 0.2818, 0.9545], ["Sr", 0.6504, 0.2061, 0.6636], ["O", 0.6173, 0.4629, 0.5696], ["Sr", 0.5527, 0.3953, 0.7258], ["O", 0.6864, 0.6284, 0.8218], ["O", 0.9878, 0.7696, 0.4931], ["O", 0.1934, 0.6894, 0.7471], ["Sr", 0.8382, 0.9701, 0.889], ["O", 0.2598, 0.2121, 0.4439], ["O", 0.9563, 0.6477, 0.8041], ["Sr", 0.2887, 0.3654, 0.6213], ["Sr", 0.6414, 0.7456, 0.8696], ["O", 0.5483, 0.2893, 0.5014], ["O", 0.6281, 0.1547, 0.9781], ["O", 0.8744, 0.0812, 0.7743], ["O", 0.0684, 0.0337, 0.4274], ["Sr", 0.0473, 0.1983, 0.4633], ["O", 0.3544, 0.4058, 0.7435], ["O", 0.4304, 0.7774, 0.7], ["Sr", 0.4525, 0.9865, 0.6958], ["O", 0.8459, 0.1391, 0.6809], ["O", 0.9315, 0.3416, 0.531], ["O", 0.557, 0.9693, 0.7559], ["Sr", 0.03, 0.0207, 0.9568], ["Sr", 0.0319, 0.7576, 0.9116], ["O", 0.4807, 0.0378, 0.5641], ["O", 0.1996, 0.7272, 0.8778], ["O", 0.9203, 0.597, 0.6947], ["O", 0.3138, 0.0527, 0.8084], ["O", 0.2309, 0.7675, 0.4364], ["Sr", 0.0431, 0.2546, 0.8749], ["Sr", 0.2854, 0.2418, 0.7065], ["O", 0.5503, 0.7063, 0.9605], ["Sr", 0.1562, 0.6868, 0.8111], ["Sr", 0.3305, 0.1724, 0.5071], ["O", 0.422, 0.7435, 0.7975], ["O", 0.0994, 0.2665, 0.7311], ["O", 0.843, 0.178, 0.8777], ["O", 0.0936, 0.6385, 0.9752], ["Sr", 0.7667, 0.4822, 0.6823], ["O", 0.2166, 0.8441, 0.5601], ["O", 0.8032, 0.8118, 0.7439], ["O", 0.0989, 0.7987, 0.657], ["O", 0.2649, 0.0382, 0.7242], ["Sr", 0.1701, 0.4125, 0.7749], ["O", 0.2597, 0.2237, 0.8948], ["Sr", 0.2916, 0.8792, 0.7653], ["O", 0.8794, 0.9131, 0.405], ["Sr", 0.7498, 0.6895, 0.5837], ["O", 0.4784, 0.6082, 0.8877], ["O", 0.946, 0.8183, 0.9687], ["O", 0.0159, 0.4681, 0.8903], ["O", 0.2345, 0.0699, 0.9608], ["Sr", 0.5578, 0.5133, 0.5112], ["O", 0.1275, 0.2575, 0.8175], ["O", 0.3796, 0.8598, 0.9772], ["O", 0.1072, 0.8927, 0.8012], ["O", 0.6052, 0.6076, 0.7339], ["Sr", 0.4016, 0.0896, 0.9247], ["O", 0.7312, 0.749, 0.4349], ["O", 0.8923, 0.4036, 0.4119], ["O", 0.5067, 0.1925, 0.7076], ["O", 0.6166, 0.7097, 0.6292], ["Sr", 0.2979, 0.7456, 0.6533], ["O", 0.418, 0.6669, 0.5051], ["Sr", 0.5386, 0.9031, 0.6144], ["O", 0.6407, 0.9764, 0.663], ["O", 0.3225, 0.5784, 0.6143], ["O", 0.0737, 0.5593, 0.4276], ["Sr", 0.7644, 0.2948, 0.4956], ["Sr", 0.807, 0.3817, 0.5835], ["O", 0.6148, 0.895, 0.4917], ["Sr", 0.2746, 0.6431, 0.555], ["Sr", 0.427, 0.8756, 0.5249], ["Sr", 0.7488, 0.0037, 0.7279], ["Sr", 0.0189, 0.7435, 0.7172], ["Sr", 0.3699, 0.7626, 0.9153], ["Sr", 0.9732, 0.5737, 0.5204], ["Sr", 0.8165, 0.0201, 0.6269], ["Sr", 0.535, 0.2574, 0.5654], ["Sr", 0.9003, 0.2455, 0.7345], ["Sr", 0.963, 0.482, 0.949], ["O", 0.3294, 0.2677, 0.5668], ["O", 0.4475, 0.2938, 0.9604], ["Sr", 0.2577, 0.5724, 0.4616], ["Sr", 0.757, 0.7323, 0.9568], ["O", 0.1712, 0.5218, 0.516], ["O", 0.0246, 0.2399, 0.957], ["O", 0.7649, 0.8864, 0.575], ["O", 0.9446, 0.6421, 0.5825], ["O", 0.8107, 0.0273, 0.949], ["Sr", 0.5193, 0.7685, 0.448], ["Sr", 0.7487, 0.5475, 0.4356], ["O", 0.0189, 0.0426, 0.608], ["Sr", 0.0155, 0.55, 0.6365], ["O", 0.5473, 0.0582, 0.4208], ["O", 0.7602, 0.3879, 0.7386], ["Sr", 0.1358, 0.3478, 0.5473], ["Sr", 0.7977, 0.5825, 0.7624], ["Sr", 0.8995, 0.8642, 0.7995], ["O", 0.4095, 0.9345, 0.886], ["O", 0.3463, 0.9406, 0.6384], ["O", 0.4097, 0.8797, 0.3985], ["O", 0.8768, 0.3968, 0.6397], ["Sr", 0.468, 0.5651, 0.8268], ["Sr", 0.5055, 0.5068, 0.942], ["Sr", 0.7827, 0.2266, 0.9364], ["O", 0.383, 0.4032, 0.4107], ["Sr", 0.1635, 0.0009, 0.6692], ["O", 0.0378, 0.9542, 0.897], ["O", 0.8579, 0.3478, 0.9882], ["O", 0.7569, 0.5718, 0.4983], ["Sr", 0.8672, 0.5727, 0.8539], ["O", 0.8274, 0.7354, 0.8958], ["O", 0.7088, 0.9246, 0.8375], ["O", 0.2794, 0.4869, 0.8256]]}, "structure_after_r2scan": {"lattice_angstrom": [[11.771, 0.0, 0.0], [0.0, 11.771, 0.0], [0.0, 0.0, 37.83]], "sites_fractional": [["Al", 0.9855, 0.9897, 0.391], ["In", 0.2617, 0.276, 0.3947], ["Al", 0.9958, 0.4835, 0.3945], ["In", 0.2733, 0.7617, 0.3851], ["Al", 0.4924, 0.9844, 0.385], ["In", 0.7794, 0.2739, 0.3892], ["Al", 0.4801, 0.4892, 0.395], ["In", 0.7675, 0.7797, 0.3843], ["As", 0.1154, 0.3738, 0.3526], ["As", 0.3809, 0.1329, 0.3522], ["As", 0.1138, 0.874, 0.3507], ["As", 0.3944, 0.6198, 0.3502], ["As", 0.612, 0.3743, 0.3541], ["As", 0.8951, 0.1314, 0.3512], ["As", 0.6182, 0.878, 0.3457], ["As", 0.8927, 0.6256, 0.3526], ["Al", 0.0052, 0.2526, 0.3112], ["In", 0.2502, 0.0037, 0.312], ["Al", 0.0011, 0.7496, 0.3114], ["In", 0.2497, 0.4994, 0.3122], ["Al", 0.5008, 0.2508, 0.3124], ["In", 0.7575, 0.0087, 0.3108], ["Al", 0.5018, 0.749, 0.3103], ["In", 0.7492, 0.5017, 0.3134], ["As", 0.1142, 0.125, 0.2723], ["As", 0.3858, 0.375, 0.2723], ["As", 0.1142, 0.625, 0.2723], ["As", 0.3858, 0.875, 0.2723], ["As", 0.6142, 0.125, 0.2723], ["As", 0.8858, 0.375, 0.2723], ["As", 0.6142, 0.625, 0.2723], ["As", 0.8858, 0.875, 0.2723], ["Al", 0.0, 0.0, 0.2334], ["In", 0.25, 0.25, 0.2334], ["Al", 0.0, 0.5, 0.2334], ["In", 0.25, 0.75, 0.2334], ["Al", 0.5, 0.0, 0.2334], ["In", 0.75, 0.25, 0.2334], ["Al", 0.5, 0.5, 0.2334], ["In", 0.75, 0.75, 0.2334], ["As", 0.1142, 0.375, 0.1945], ["As", 0.3858, 0.125, 0.1945], ["As", 0.1142, 0.875, 0.1945], ["As", 0.3858, 0.625, 0.1945], ["As", 0.6142, 0.375, 0.1945], ["As", 0.8858, 0.125, 0.1945], ["As", 0.6142, 0.875, 0.1945], ["As", 0.8858, 0.625, 0.1945], ["Al", 0.0, 0.25, 0.1556], ["In", 0.25, 0.0, 0.1556], ["Al", 0.0, 0.75, 0.1556], ["In", 0.25, 0.5, 0.1556], ["Al", 0.5, 0.25, 0.1556], ["In", 0.75, 0.0, 0.1556], ["Al", 0.5, 0.75, 0.1556], ["In", 0.75, 0.5, 0.1556], ["As", 0.1142, 0.125, 0.1167], ["As", 0.3858, 0.375, 0.1167], ["As", 0.1142, 0.625, 0.1167], ["As", 0.3858, 0.875, 0.1167], ["As", 0.6142, 0.125, 0.1167], ["As", 0.8858, 0.375, 0.1167], ["As", 0.6142, 0.625, 0.1167], ["As", 0.8858, 0.875, 0.1167], ["Al", 0.002, 0.997, 0.0778], ["In", 0.25, 0.2508, 0.0758], ["Al", 0.0002, 0.4994, 0.0772], ["In", 0.2494, 0.7515, 0.0778], ["Al", 0.5027, 0.9994, 0.0772], ["In", 0.7476, 0.2511, 0.0766], ["Al", 0.4939, 0.5028, 0.0775], ["In", 0.7473, 0.753, 0.0767], ["As", 0.115, 0.381, 0.0352], ["As", 0.3942, 0.1258, 0.0385], ["As", 0.1154, 0.8755, 0.0378], ["As", 0.3852, 0.6303, 0.0376], ["As", 0.5945, 0.3697, 0.0391], ["As", 0.8866, 0.1184, 0.0396], ["As", 0.6119, 0.876, 0.0348], ["As", 0.8828, 0.6239, 0.039], ["Al", 0.9692, 0.2657, 0.0013], ["In", 0.2782, 0.9802, 0.0018], ["Al", 0.0112, 0.7378, 0.9994], ["In", 0.2271, 0.5431, 0.997], ["Al", 0.5142, 0.2306, 0.9937], ["In", 0.7323, 0.0235, 0.998], ["Al", 0.4749, 0.7682, 0.9952], ["In", 0.7462, 0.4799, 0.0055], ["Sr", 0.0435, 0.7982, 0.5966], ["Sr", 0.5786, 0.7565, 0.7741], ["Sr", 0.509, 0.5045, 0.6216], ["Sr", 0.6398, 0.7291, 0.6902], ["O", 0.5572, 0.3693, 0.6645], ["Sr", 0.7769, 0.7743, 0.5002], ["Sr", 0.9395, 0.1137, 0.5547], ["Sr", 0.2987, 0.2535, 0.8308], ["Sr", 0.1262, 0.9052, 0.5093], ["Sr", 0.6671, 0.0105, 0.541], ["Sr", 0.7266, 0.1371, 0.8225], ["O", 0.5204, 0.1763, 0.8225], ["O", 0.3067, 0.9729, 0.4897], ["O", 0.7462, 0.5269, 0.9527], ["O", 0.213, 0.1635, 0.6445], ["Sr", 0.7266, 0.0076, 0.447], ["O", 0.5495, 0.5465, 0.4309], ["Sr", 0.5174, 0.2451, 0.4385], ["Sr", 0.2762, 0.0473, 0.5918], ["O", 0.8262, 0.0771, 0.5007], ["Sr", 0.1045, 0.0726, 0.7754], ["Sr", 0.0001, 0.2259, 0.653], ["O", 0.1169, 0.1241, 0.5207], ["O", 0.2807, 0.4925, 0.9481], ["O", 0.7402, 0.1619, 0.5844], ["O", 0.7244, 0.2301, 0.4387], ["Sr", 0.2645, 0.9957, 0.4313], ["Sr", 0.4321, 0.1343, 0.7664], ["O", 0.0682, 0.3611, 0.6056], ["Sr", 0.2111, 0.5048, 0.8849], ["Sr", 0.189, 0.919, 0.8534], ["Sr", 0.4831, 0.9777, 0.8303], ["Sr", 0.3705, 0.5911, 0.739], ["Sr", 0.0173, 0.7552, 0.4343], ["Sr", 0.2272, 0.2819, 0.9542], ["Sr", 0.6566, 0.1907, 0.6607], ["O", 0.6187, 0.4438, 0.5702], ["Sr", 0.5489, 0.359, 0.7299], ["O", 0.664, 0.6202, 0.8216], ["O", 0.9797, 0.7582, 0.4951], ["O", 0.1674, 0.6088, 0.7441], ["Sr", 0.8285, 0.9654, 0.8878], ["O", 0.2467, 0.2065, 0.4449], ["O", 0.9353, 0.6392, 0.8029], ["Sr", 0.2601, 0.3476, 0.6197], ["Sr", 0.6245, 0.7433, 0.8688], ["O", 0.5375, 0.2748, 0.5021], ["O", 0.6312, 0.1562, 0.9799], ["O", 0.8527, 0.0614, 0.7751], ["O", 0.0591, 0.0216, 0.429], ["Sr", 0.0315, 0.1825, 0.4671], ["O", 0.3498, 0.339, 0.7502], ["O", 0.4167, 0.76, 0.7056], ["Sr", 0.4456, 0.9649, 0.6951], ["O", 0.8376, 0.1115, 0.682], ["O", 0.927, 0.3224, 0.5279], ["O", 0.5072, 0.9443, 0.7624], ["Sr", 0.0242, 0.0155, 0.954], ["Sr", 0.019, 0.7468, 0.91], ["O", 0.4726, 0.0243, 0.5648], ["O", 0.1864, 0.7135, 0.8763], ["O", 0.8728, 0.6081, 0.689], ["O", 0.2896, 0.041, 0.8075], ["O", 0.2237, 0.7586, 0.4372], ["Sr", 0.0268, 0.2581, 0.8696], ["Sr", 0.2683, 0.2184, 0.7027], ["O", 0.5415, 0.701, 0.9607], ["Sr", 0.1441, 0.6611, 0.8074], ["Sr", 0.3248, 0.1635, 0.507], ["O", 0.3874, 0.7039, 0.7937], ["O", 0.0791, 0.2639, 0.7168], ["O", 0.8316, 0.1755, 0.8773], ["O", 0.0886, 0.6348, 0.9763], ["Sr", 0.7401, 0.4639, 0.6851], ["O", 0.2161, 0.8218, 0.5591], ["O", 0.7628, 0.7982, 0.7449], ["O", 0.0966, 0.7656, 0.6581], ["O", 0.2523, 0.0251, 0.7221], ["Sr", 0.1542, 0.3987, 0.7673], ["O", 0.2383, 0.2481, 0.8915], ["Sr", 0.2986, 0.8671, 0.7632], ["O", 0.8732, 0.9059, 0.4046], ["Sr", 0.7306, 0.6567, 0.5828], ["O", 0.4635, 0.602, 0.888], ["O", 0.9398, 0.8125, 0.9678], ["O", 0.0006, 0.4671, 0.89], ["O", 0.2289, 0.0683, 0.9579], ["Sr", 0.5544, 0.4977, 0.5109], ["O", 0.0994, 0.2441, 0.8102], ["O", 0.3662, 0.8494, 0.9781], ["O", 0.0956, 0.8676, 0.7936], ["O", 0.5882, 0.5758, 0.7331], ["Sr", 0.3768, 0.1007, 0.9157], ["O", 0.7292, 0.7414, 0.4361], ["O", 0.8842, 0.401, 0.4094], ["O", 0.5458, 0.1509, 0.7126], ["O", 0.5974, 0.6799, 0.6294], ["Sr", 0.2974, 0.7204, 0.6541], ["O", 0.4164, 0.6529, 0.5046], ["Sr", 0.5361, 0.8758, 0.6136], ["O", 0.6348, 0.9385, 0.6646], ["O", 0.3114, 0.5537, 0.6139], ["O", 0.0608, 0.5553, 0.428], ["Sr", 0.7546, 0.2702, 0.4992], ["Sr", 0.815, 0.3622, 0.5848], ["O", 0.6059, 0.8852, 0.4913], ["Sr", 0.2753, 0.6234, 0.5538], ["Sr", 0.4206, 0.8632, 0.5245], ["Sr", 0.711, 0.9979, 0.7289], ["Sr", 0.0118, 0.7129, 0.717], ["Sr", 0.3535, 0.7563, 0.9153], ["Sr", 0.9642, 0.5597, 0.5203], ["Sr", 0.8115, 0.9829, 0.6299], ["Sr", 0.5266, 0.2435, 0.5665], ["Sr", 0.8886, 0.2237, 0.7361], ["Sr", 0.9567, 0.4793, 0.9498], ["O", 0.3211, 0.2564, 0.5669], ["O", 0.4403, 0.2823, 0.9582], ["Sr", 0.2472, 0.5612, 0.4607], ["Sr", 0.7475, 0.7325, 0.9558], ["O", 0.1639, 0.5078, 0.5156], ["O", 0.0153, 0.2336, 0.9586], ["O", 0.729, 0.8579, 0.5761], ["O", 0.9286, 0.616, 0.5832], ["O", 0.8051, 0.0209, 0.9486], ["Sr", 0.5154, 0.7556, 0.4485], ["Sr", 0.7507, 0.5396, 0.4381], ["O", 0.0069, 0.9991, 0.608], ["Sr", 0.9898, 0.5308, 0.6387], ["O", 0.546, 0.0541, 0.4207], ["O", 0.7556, 0.3714, 0.742], ["Sr", 0.1248, 0.3319, 0.5458], ["Sr", 0.7769, 0.5697, 0.764], ["Sr", 0.8766, 0.8528, 0.7962], ["O", 0.3871, 0.9277, 0.8841], ["O", 0.3389, 0.9161, 0.6386], ["O", 0.4042, 0.8758, 0.3997], ["O", 0.8515, 0.3694, 0.6448], ["Sr", 0.4516, 0.5457, 0.8279], ["Sr", 0.496, 0.502, 0.942], ["Sr", 0.781, 0.2228, 0.9372], ["O", 0.3765, 0.3999, 0.4121], ["Sr", 0.1528, 0.9732, 0.6658], ["O", 0.03, 0.9422, 0.8946], ["O", 0.8541, 0.349, 0.9903], ["O", 0.7492, 0.5679, 0.5011], ["Sr", 0.8497, 0.5692, 0.8539], ["O", 0.8126, 0.7344, 0.8945], ["O", 0.6901, 0.9252, 0.8398], ["O", 0.2599, 0.467, 0.8247]]}, "definitions": "The barrier for holes is the channel's valence edge less the insulator's, and that for electrons is the insulator's conduction edge less the channel's. By our own rule, the glass's valence edge passes over one filled level for every 20 anions, which in oxides usually puts it 0.2 to 0.7 eV under the highest, and with nitrogen can put it further. Its conduction edge passes over up to as many empty levels that are spread over fewer than ten atoms.", "run_times": ["r²SCAN and HSE06 on the channel's crystal in our DFT code (8 atoms): 322 s on 16 vCPUs (Intel Xeon).", "melt, quench and vibrations of the glass with PET-MAD, 6 runs (100 atoms): 852 to 1,405 s each on 4 vCPUs (AMD EPYC, Intel Xeon).", "r²SCAN relaxation of the glass in our DFT code, 6 runs (100 atoms): 129 to 1,080 s each on 16 vCPUs (AMD EPYC, Intel Xeon).", "levels of the glass in our DFT code, once with HSE06 and twice with dielectric-dependent PBE0, 6 runs (100 atoms): 289 to 394 s each on 16 vCPUs (AMD EPYC, Intel Xeon).", "melt and quench of the insulator on the channel with PET-MAD, 10 runs (238 atoms): 658 to 1,352 s each on 16 vCPUs (AMD EPYC, Intel Xeon).", "r²SCAN relaxation of the stack in our DFT code, 10 runs (238 atoms): 354 to 1,083 s each on 16 vCPUs (AMD EPYC, Intel Xeon)."]}